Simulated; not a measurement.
{"series": "Selective deposition: a layer of triazole [1,2,4-triazole] on each surface", "what_changes": "the surface", "about": "These values are gathered from the members' own records, and the series may have further members that aren't given here. A pair of members is compared in the methods that have both. The methods disagree on it if two put it in opposite orders, each by more than any stated margin, and it's otherwise too close to tell if one is within that margin. Signs are counted likewise. A percentage is null where the mean size is within the margin. Agreement between methods doesn't show that they're right.", "quantities": [{"quantity": "the energy of adding the first molecule, in eV", "methods_and_checks": [{"for": ["amorphous Al₂O₃ with 7.2 OH per nm²", "amorphous HfO₂ with 6.7 OH per nm²", "amorphous SiO₂ with 4.1 OH per nm²", "amorphous Si₃N₄ with 4.3 NH₂ and 4.3 NH per nm²", "methylated amorphous SiO₂ (a model of SiOCH), with 2.8 Si–CH₃ and 1.4 OH per nm²"], "about": "Plane-wave PAW DFT on slabs in the DFT code, with no zero-point terms. Learned potentials proposed the packings, r²SCAN+rVV10 relaxed them, and any other method is a single point on those. Each energy is that of its own equation, and the full layer is by our own criterion. A lower packing may exist. This method's transition states missed our check against measurements: r²SCAN+rVV10 put 18 of 19, mostly of small molecules on silicon and metals, lower against the gas than experiments do, and was off by 0.38 eV on average (76% of their mean size, or 3.7 decades in a rate at 250 °C), and rev-vdW-DF2 by 0.30 eV (59%). A second check judged r²SCAN+rVV10's mean errors by pass marks that we fixed beforehand. Its measurements are mostly of small molecules, and its desorptions mostly of weakly bound ones, near 200 K. The 55 free-energy barriers to desorption from metals were 22% off, mostly too high, which passes, but is no better than guessing one value for all (rev-vdW-DF2 was 30% off, mostly too low, and misses). Without Au and Ag r²SCAN+rVV10's error is 32%, which would miss. The 31 on bare oxides and graphite were 18% off, which passes (rev-vdW-DF2 was 29% off, and misses). The 20 prefactors of desorption were 1.5 decades off, mostly too high, which only just passes, but is no better than guessing one value for all. The 16 free-energy barriers to a first reaction on metals were 26% off, mostly too low, which misses (rev-vdW-DF2 was 26% off, mostly too low, and misses). The 14 free-energy barriers to a layer's decomposition on metals were 51% off, mostly too high, which misses, and is no better than guessing one value for all (rev-vdW-DF2 was 50% off, and misses). The worst was four times too high, in a perfect layer that left its fragments no free site, and 3 more layers gave no value. The 10 chances that a precursor reacts at a collision were 4.2 decades off, too high in 8, which misses, and is no better than guessing one value for all (rev-vdW-DF2 was 4.0 decades off, too high in 8, and misses). About half of those references are our estimates from the dose that saturates a face, whereas the calculation is for its best site. The 12 chances that H₂ or CH₄ reacts at a collision with a metal were 1.6 decades off, too high in 12, which passes (rev-vdW-DF2 was 1.0 decades off, too high in 10, and passes). The 43 full layers' densities were 27% off, which misses. On metals the outcome was right for 42 of 43 molecules that react on heating, and 18 of 27 that leave whole, which misses. Another 5 of its slowest cases hadn't ended. No rate was checked for a precursor of Mo, Ru or Hf, on a native oxide, or for any precursor on a layer. These are calculated steps on ideal slabs, and no forecast of whether or where a film grows, even where the methods agree. A rule that we built on such steps called 22 of 50 published cases of selective deposition rightly (44%), where always saying “no selectivity” gets 25."}, {"for": ["bare Cu(111)", "bare Mo(110)", "bare Ru(0001)", "bare TiN(100)", "bare W(110)"], "about": "Plane-wave PAW DFT on slabs in the DFT code, with no zero-point terms. Learned potentials proposed the packings, r²SCAN+rVV10 relaxed them, and any other method is a single point on those. Each energy is that of its own equation, and the full layer is by our own criterion. A lower packing may exist. This method's transition states missed our check against measurements: r²SCAN+rVV10 put 18 of 19, mostly of small molecules on silicon and metals, lower against the gas than experiments do, and was off by 0.38 eV on average (76% of their mean size, or 3.7 decades in a rate at 250 °C), and rev-vdW-DF2 by 0.30 eV (59%). A second check judged r²SCAN+rVV10's mean errors by pass marks that we fixed beforehand. Its measurements are mostly of small molecules, and its desorptions mostly of weakly bound ones, near 200 K. The 55 free-energy barriers to desorption from metals were 22% off, mostly too high, which passes, but is no better than guessing one value for all (rev-vdW-DF2 was 30% off, mostly too low, and misses). Without Au and Ag r²SCAN+rVV10's error is 32%, which would miss. The 31 on bare oxides and graphite were 18% off, which passes (rev-vdW-DF2 was 29% off, and misses). The 20 prefactors of desorption were 1.5 decades off, mostly too high, which only just passes, but is no better than guessing one value for all. The 16 free-energy barriers to a first reaction on metals were 26% off, mostly too low, which misses (rev-vdW-DF2 was 26% off, mostly too low, and misses). The 14 free-energy barriers to a layer's decomposition on metals were 51% off, mostly too high, which misses, and is no better than guessing one value for all (rev-vdW-DF2 was 50% off, and misses). The worst was four times too high, in a perfect layer that left its fragments no free site, and 3 more layers gave no value. The 10 chances that a precursor reacts at a collision were 4.2 decades off, too high in 8, which misses, and is no better than guessing one value for all (rev-vdW-DF2 was 4.0 decades off, too high in 8, and misses). About half of those references are our estimates from the dose that saturates a face, whereas the calculation is for its best site. The 12 chances that H₂ or CH₄ reacts at a collision with a metal were 1.6 decades off, too high in 12, which passes (rev-vdW-DF2 was 1.0 decades off, too high in 10, and passes). The 43 full layers' densities were 27% off, which misses. On metals the outcome was right for 42 of 43 molecules that react on heating, and 18 of 27 that leave whole, which misses. Another 5 of its slowest cases hadn't ended. No rate was checked for a precursor of Mo, Ru or Hf, on a native oxide, or for any precursor on a layer. The agreement is also counted without RPBE, for lack of a dispersion term. These are calculated steps on ideal slabs, and no forecast of whether or where a film grows, even where the methods agree. A rule that we built on such steps called 22 of 50 published cases of selective deposition rightly (44%), where always saying “no selectivity” gets 25."}], "members": [{"member": "amorphous Al₂O₃ with 7.2 OH per nm²", "note": "triazole + OH* → C₂H₂N₃* + H₂O, up to 2.7 per nm². Its own record lists a doubt.", "r²SCAN+rVV10": -0.58, "rev-vdW-DF2": -0.54, "optB88-vdW": -0.6, "HSE06-D3(BJ)": -0.68, "ωB97M-V": -0.63}, {"member": "amorphous HfO₂ with 6.7 OH per nm²", "note": "triazole + OH* → C₂H₂N₃* + H₂O, up to 4.2 per nm².", "r²SCAN+rVV10": -0.46, "rev-vdW-DF2": -0.36, "optB88-vdW": -0.42, "HSE06-D3(BJ)": -0.56, "ωB97M-V": -0.46}, {"member": "amorphous SiO₂ with 4.1 OH per nm²", "note": "triazole + OH* → C₂H₂N₃* + H₂O, up to 3.4 per nm². Its own record lists a doubt.", "r²SCAN+rVV10": 0.08, "rev-vdW-DF2": 0.05, "optB88-vdW": -0.01, "HSE06-D3(BJ)": 0.02, "ωB97M-V": 0.09}, {"member": "amorphous Si₃N₄ with 4.3 NH₂ and 4.3 NH per nm²", "note": "triazole + NH₂* → C₂H₂N₃* + NH₃, up to 3.4 per nm². Its own record lists a doubt.", "r²SCAN+rVV10": -0.49, "rev-vdW-DF2": -0.49, "optB88-vdW": -0.57, "HSE06-D3(BJ)": -0.56, "ωB97M-V": -0.54}, {"member": "bare Cu(111)", "note": "triazole → C₂H₂N₃* + ½ H₂ (scission of its N–H bond), up to 5.4 per nm².", "r²SCAN+rVV10": -0.91, "rev-vdW-DF2": -0.66, "optB88-vdW": -0.74, "RPBE": 0.11}, {"member": "bare Mo(110)", "note": "triazole → C₂H₃N₃*, up to 2.6 per nm².", "r²SCAN+rVV10": -4.88, "rev-vdW-DF2": -4.53, "optB88-vdW": -4.46, "RPBE": -3.01}, {"member": "bare Ru(0001)", "note": "triazole → C₂H₃N₃*, up to 3.8 per nm².", "r²SCAN+rVV10": -3.58, "rev-vdW-DF2": -3.25, "optB88-vdW": -3.21, "RPBE": -1.77}, {"member": "bare TiN(100)", "note": "triazole → C₂H₂N₃* + ½ H₂ (scission of its N–H bond at the face's N), up to 5.6 per nm².", "r²SCAN+rVV10": -2.02, "rev-vdW-DF2": -1.77, "optB88-vdW": -1.92, "RPBE": -1.08}, {"member": "bare W(110)", "note": "triazole → C₂H₃N₃*, up to 2.7 per nm². Its own record lists a doubt.", "r²SCAN+rVV10": -5.58, "rev-vdW-DF2": -5.03, "optB88-vdW": -4.9, "RPBE": -3.46}, {"member": "methylated amorphous SiO₂ (a model of SiOCH), with 2.8 Si–CH₃ and 1.4 OH per nm²", "note": "triazole + OH* → C₂H₂N₃* + H₂O, up to 0.7 per nm². Its own record lists a doubt.", "r²SCAN+rVV10": 0.35, "rev-vdW-DF2": 0.34, "optB88-vdW": 0.26, "HSE06-D3(BJ)": 0.29, "ωB97M-V": 0.29}], "agreement": {"margin": 0.03, "all methods but RPBE": {"on_each_member's_sign": {"agree": 9, "disagree": 0, "too_close_to_tell": 1}, "on_each_pair's_order": {"agree": 43, "disagree": 0, "too_close_to_tell": 2}}, "all methods": {"on_each_member's_sign": {"agree": 8, "disagree": 1, "too_close_to_tell": 1}, "on_each_pair's_order": {"agree": 43, "disagree": 0, "too_close_to_tell": 2}}, "rev-vdW-DF2 against r²SCAN+rVV10": {"on_each_member's_sign": {"agree": 10, "disagree": 0}, "on_each_pair's_order": {"agree": 44, "disagree": 0, "too_close_to_tell": 1}, "mean_difference": 0.183, "mean_absolute_difference_as_percent_of_the_mean_size": 10.1, "mean_absolute_difference_in_changes_between_members_as_percent_of_their_mean_size": 9.4}, "optB88-vdW against r²SCAN+rVV10": {"on_each_member's_sign": {"agree": 9, "disagree": 0, "too_close_to_tell": 1}, "on_each_pair's_order": {"agree": 43, "disagree": 0, "too_close_to_tell": 2}, "mean_difference": 0.15, "mean_absolute_difference_as_percent_of_the_mean_size": 10.9, "mean_absolute_difference_in_changes_between_members_as_percent_of_their_mean_size": 12.3}, "HSE06-D3(BJ) against r²SCAN+rVV10": {"on_each_member's_sign": {"agree": 4, "disagree": 0, "too_close_to_tell": 1}, "on_each_pair's_order": {"agree": 9, "disagree": 0, "too_close_to_tell": 1}, "mean_difference": -0.078, "mean_absolute_difference_as_percent_of_the_mean_size": 19.9, "mean_absolute_difference_in_changes_between_members_as_percent_of_their_mean_size": 4.9}, "ωB97M-V against r²SCAN+rVV10": {"on_each_member's_sign": {"agree": 5, "disagree": 0}, "on_each_pair's_order": {"agree": 9, "disagree": 0, "too_close_to_tell": 1}, "mean_difference": -0.03, "mean_absolute_difference_as_percent_of_the_mean_size": 8.7, "mean_absolute_difference_in_changes_between_members_as_percent_of_their_mean_size": 7.8}, "RPBE against r²SCAN+rVV10": {"on_each_member's_sign": {"agree": 4, "disagree": 1}, "on_each_pair's_order": {"agree": 10, "disagree": 0}, "mean_difference": 1.55, "mean_absolute_difference_as_percent_of_the_mean_size": 45.7, "mean_absolute_difference_in_changes_between_members_as_percent_of_their_mean_size": 26.3}}}, {"quantity": "the mean energy of adding a molecule, up to the full layer, in eV", "methods_and_checks": [{"for": ["amorphous Al₂O₃ with 7.2 OH per nm²", "amorphous HfO₂ with 6.7 OH per nm²", "amorphous SiO₂ with 4.1 OH per nm²", "amorphous Si₃N₄ with 4.3 NH₂ and 4.3 NH per nm²", "methylated amorphous SiO₂ (a model of SiOCH), with 2.8 Si–CH₃ and 1.4 OH per nm²"], "about": "Plane-wave PAW DFT on slabs in the DFT code, with no zero-point terms. Learned potentials proposed the packings, r²SCAN+rVV10 relaxed them, and any other method is a single point on those. Each energy is that of its own equation, and the full layer is by our own criterion. A lower packing may exist. This method's transition states missed our check against measurements: r²SCAN+rVV10 put 18 of 19, mostly of small molecules on silicon and metals, lower against the gas than experiments do, and was off by 0.38 eV on average (76% of their mean size, or 3.7 decades in a rate at 250 °C), and rev-vdW-DF2 by 0.30 eV (59%). A second check judged r²SCAN+rVV10's mean errors by pass marks that we fixed beforehand. Its measurements are mostly of small molecules, and its desorptions mostly of weakly bound ones, near 200 K. The 55 free-energy barriers to desorption from metals were 22% off, mostly too high, which passes, but is no better than guessing one value for all (rev-vdW-DF2 was 30% off, mostly too low, and misses). Without Au and Ag r²SCAN+rVV10's error is 32%, which would miss. The 31 on bare oxides and graphite were 18% off, which passes (rev-vdW-DF2 was 29% off, and misses). The 20 prefactors of desorption were 1.5 decades off, mostly too high, which only just passes, but is no better than guessing one value for all. The 16 free-energy barriers to a first reaction on metals were 26% off, mostly too low, which misses (rev-vdW-DF2 was 26% off, mostly too low, and misses). The 14 free-energy barriers to a layer's decomposition on metals were 51% off, mostly too high, which misses, and is no better than guessing one value for all (rev-vdW-DF2 was 50% off, and misses). The worst was four times too high, in a perfect layer that left its fragments no free site, and 3 more layers gave no value. The 10 chances that a precursor reacts at a collision were 4.2 decades off, too high in 8, which misses, and is no better than guessing one value for all (rev-vdW-DF2 was 4.0 decades off, too high in 8, and misses). About half of those references are our estimates from the dose that saturates a face, whereas the calculation is for its best site. The 12 chances that H₂ or CH₄ reacts at a collision with a metal were 1.6 decades off, too high in 12, which passes (rev-vdW-DF2 was 1.0 decades off, too high in 10, and passes). The 43 full layers' densities were 27% off, which misses. On metals the outcome was right for 42 of 43 molecules that react on heating, and 18 of 27 that leave whole, which misses. Another 5 of its slowest cases hadn't ended. No rate was checked for a precursor of Mo, Ru or Hf, on a native oxide, or for any precursor on a layer. These are calculated steps on ideal slabs, and no forecast of whether or where a film grows, even where the methods agree. A rule that we built on such steps called 22 of 50 published cases of selective deposition rightly (44%), where always saying “no selectivity” gets 25."}, {"for": ["bare Cu(111)", "bare Mo(110)", "bare Ru(0001)", "bare TiN(100)", "bare W(110)"], "about": "Plane-wave PAW DFT on slabs in the DFT code, with no zero-point terms. Learned potentials proposed the packings, r²SCAN+rVV10 relaxed them, and any other method is a single point on those. Each energy is that of its own equation, and the full layer is by our own criterion. A lower packing may exist. This method's transition states missed our check against measurements: r²SCAN+rVV10 put 18 of 19, mostly of small molecules on silicon and metals, lower against the gas than experiments do, and was off by 0.38 eV on average (76% of their mean size, or 3.7 decades in a rate at 250 °C), and rev-vdW-DF2 by 0.30 eV (59%). A second check judged r²SCAN+rVV10's mean errors by pass marks that we fixed beforehand. Its measurements are mostly of small molecules, and its desorptions mostly of weakly bound ones, near 200 K. The 55 free-energy barriers to desorption from metals were 22% off, mostly too high, which passes, but is no better than guessing one value for all (rev-vdW-DF2 was 30% off, mostly too low, and misses). Without Au and Ag r²SCAN+rVV10's error is 32%, which would miss. The 31 on bare oxides and graphite were 18% off, which passes (rev-vdW-DF2 was 29% off, and misses). The 20 prefactors of desorption were 1.5 decades off, mostly too high, which only just passes, but is no better than guessing one value for all. The 16 free-energy barriers to a first reaction on metals were 26% off, mostly too low, which misses (rev-vdW-DF2 was 26% off, mostly too low, and misses). The 14 free-energy barriers to a layer's decomposition on metals were 51% off, mostly too high, which misses, and is no better than guessing one value for all (rev-vdW-DF2 was 50% off, and misses). The worst was four times too high, in a perfect layer that left its fragments no free site, and 3 more layers gave no value. The 10 chances that a precursor reacts at a collision were 4.2 decades off, too high in 8, which misses, and is no better than guessing one value for all (rev-vdW-DF2 was 4.0 decades off, too high in 8, and misses). About half of those references are our estimates from the dose that saturates a face, whereas the calculation is for its best site. The 12 chances that H₂ or CH₄ reacts at a collision with a metal were 1.6 decades off, too high in 12, which passes (rev-vdW-DF2 was 1.0 decades off, too high in 10, and passes). The 43 full layers' densities were 27% off, which misses. On metals the outcome was right for 42 of 43 molecules that react on heating, and 18 of 27 that leave whole, which misses. Another 5 of its slowest cases hadn't ended. No rate was checked for a precursor of Mo, Ru or Hf, on a native oxide, or for any precursor on a layer. The agreement is also counted without RPBE, for lack of a dispersion term. These are calculated steps on ideal slabs, and no forecast of whether or where a film grows, even where the methods agree. A rule that we built on such steps called 22 of 50 published cases of selective deposition rightly (44%), where always saying “no selectivity” gets 25."}], "members": [{"member": "amorphous Al₂O₃ with 7.2 OH per nm²", "note": "triazole + OH* → C₂H₂N₃* + H₂O, up to 2.7 per nm². Its own record lists a doubt.", "r²SCAN+rVV10": -0.47, "rev-vdW-DF2": -0.45, "optB88-vdW": -0.52, "HSE06-D3(BJ)": -0.57, "ωB97M-V": -0.52}, {"member": "amorphous HfO₂ with 6.7 OH per nm²", "note": "triazole + OH* → C₂H₂N₃* + H₂O, up to 4.2 per nm².", "r²SCAN+rVV10": -0.35, "rev-vdW-DF2": -0.27, "optB88-vdW": -0.36, "HSE06-D3(BJ)": -0.42, "ωB97M-V": -0.43}, {"member": "amorphous SiO₂ with 4.1 OH per nm²", "note": "triazole + OH* → C₂H₂N₃* + H₂O, up to 3.4 per nm². Its own record lists a doubt.", "r²SCAN+rVV10": 0.49, "rev-vdW-DF2": 0.48, "optB88-vdW": 0.38, "HSE06-D3(BJ)": 0.44, "ωB97M-V": 0.41}, {"member": "amorphous Si₃N₄ with 4.3 NH₂ and 4.3 NH per nm²", "note": "triazole + NH₂* → C₂H₂N₃* + NH₃, up to 3.4 per nm². Its own record lists a doubt.", "r²SCAN+rVV10": -0.24, "rev-vdW-DF2": -0.23, "optB88-vdW": -0.31, "HSE06-D3(BJ)": -0.26, "ωB97M-V": -0.28}, {"member": "bare Cu(111)", "note": "triazole → C₂H₂N₃* + ½ H₂ (scission of its N–H bond), up to 5.4 per nm².", "r²SCAN+rVV10": -0.93, "rev-vdW-DF2": -0.63, "optB88-vdW": -0.74, "RPBE": 0.48}, {"member": "bare Mo(110)", "note": "triazole → C₂H₃N₃*, up to 2.6 per nm².", "r²SCAN+rVV10": -5.01, "rev-vdW-DF2": -4.62, "optB88-vdW": -4.56, "RPBE": -3.03}, {"member": "bare Ru(0001)", "note": "triazole → C₂H₃N₃*, up to 3.8 per nm².", "r²SCAN+rVV10": -3.23, "rev-vdW-DF2": -2.9, "optB88-vdW": -2.95, "RPBE": -1.33}, {"member": "bare TiN(100)", "note": "triazole → C₂H₂N₃* + ½ H₂ (scission of its N–H bond at the face's N), up to 5.6 per nm².", "r²SCAN+rVV10": -1.87, "rev-vdW-DF2": -1.62, "optB88-vdW": -1.83, "RPBE": -0.54}, {"member": "bare W(110)", "note": "triazole → C₂H₃N₃*, up to 2.7 per nm². Its own record lists a doubt.", "r²SCAN+rVV10": -4.96, "rev-vdW-DF2": -4.52, "optB88-vdW": -4.43, "RPBE": -2.91}, {"member": "methylated amorphous SiO₂ (a model of SiOCH), with 2.8 Si–CH₃ and 1.4 OH per nm²", "note": "triazole + OH* → C₂H₂N₃* + H₂O, up to 0.7 per nm². Its own record lists a doubt.", "r²SCAN+rVV10": 0.35, "rev-vdW-DF2": 0.34, "optB88-vdW": 0.26, "HSE06-D3(BJ)": 0.29, "ωB97M-V": 0.29}], "agreement": {"margin": 0.03, "all methods but RPBE": {"on_each_member's_sign": {"agree": 10, "disagree": 0}, "on_each_pair's_order": {"agree": 45, "disagree": 0}}, "all methods": {"on_each_member's_sign": {"agree": 9, "disagree": 1}, "on_each_pair's_order": {"agree": 45, "disagree": 0}}, "rev-vdW-DF2 against r²SCAN+rVV10": {"on_each_member's_sign": {"agree": 10, "disagree": 0}, "on_each_pair's_order": {"agree": 45, "disagree": 0}, "mean_difference": 0.18, "mean_absolute_difference_as_percent_of_the_mean_size": 10.3, "mean_absolute_difference_in_changes_between_members_as_percent_of_their_mean_size": 8.9}, "optB88-vdW against r²SCAN+rVV10": {"on_each_member's_sign": {"agree": 10, "disagree": 0}, "on_each_pair's_order": {"agree": 45, "disagree": 0}, "mean_difference": 0.116, "mean_absolute_difference_as_percent_of_the_mean_size": 10.2, "mean_absolute_difference_in_changes_between_members_as_percent_of_their_mean_size": 11.3}, "HSE06-D3(BJ) against r²SCAN+rVV10": {"on_each_member's_sign": {"agree": 5, "disagree": 0}, "on_each_pair's_order": {"agree": 10, "disagree": 0}, "mean_difference": -0.06, "mean_absolute_difference_as_percent_of_the_mean_size": 15.8, "mean_absolute_difference_in_changes_between_members_as_percent_of_their_mean_size": 6.9}, "ωB97M-V against r²SCAN+rVV10": {"on_each_member's_sign": {"agree": 5, "disagree": 0}, "on_each_pair's_order": {"agree": 10, "disagree": 0}, "mean_difference": -0.062, "mean_absolute_difference_as_percent_of_the_mean_size": 16.3, "mean_absolute_difference_in_changes_between_members_as_percent_of_their_mean_size": 4.2}, "RPBE against r²SCAN+rVV10": {"on_each_member's_sign": {"agree": 4, "disagree": 1}, "on_each_pair's_order": {"agree": 10, "disagree": 0}, "mean_difference": 1.73, "mean_absolute_difference_as_percent_of_the_mean_size": 54.2, "mean_absolute_difference_in_changes_between_members_as_percent_of_their_mean_size": 17.9}}}]}